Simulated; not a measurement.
{"fragment": "chain-C6", "formula": "C6", "abbreviations": {"chain-C6": "a chain of bare carbon atoms, C6"}, "face": "Rh(111)", "about": "Part of a survey of atoms and small clusters of C, B, Si and P, some with N or O, which a precursor or co-reactant might leave in the thermal atomic layer deposition of Rh on itself. The slab was cut from the crystal at rev-vdW-DF2's lattice (a = 3.811 Å), and is 6.6 Å thick, with its lowest 50% of atoms held. In rev-vdW-DF2's tests of this slab with Cl, CO and an adatom, a finer k-mesh than the energies' moved an energy of adsorption by up to 0.01 eV (0.6%), a wider cell (where the site was the same) by 0.04 eV (2.1%), and more held layers by 0.06 eV (3.0%), where the percentages are of those energies' mean size. The clean slab has no moment in rev-vdW-DF2, but r²SCAN+rVV10 has a magnetic state that is 3 meV an atom lower, which isn't used.", "method": "Plane-wave PAW DFT. rev-vdW-DF2 made the structures and vibrations, from starts that learned potentials proposed, and r²SCAN+rVV10, optB88-vdW and RPBE are single points on those structures. optB88-vdW is close kin to rev-vdW-DF2, so their agreement shows little, and RPBE has no dispersion, so it binds large fragments too weakly. A star marks what is adsorbed. Each fragment is alone in its cell on a clean face, where a film that grows is crowded and rough. Energies are electronic, with no zero-point energy unless they say so. The slab is Rh64, with its lowest 32 atoms held, in a cell of 1.01 nm² by 22.5 Å, with a dipole correction. Its k-mesh is 2×2 shifted for structures and 3×3 shifted for energies, which are extrapolated from a Gaussian smearing of 0.2 eV. Each energy had a search for lower electronic states. rev-vdW-DF2's also tested for a magnet, and the other methods have spin only where it found one. Free molecules and solids were relaxed in rev-vdW-DF2 too, in cells and meshes of their own, and each method has one cutoff for them and the slab. Atoms count as bonded within 1.22 times the sum of their covalent radii plus 0.1 Å, and hollows of different stacking aren't told apart. Wavenumbers are with the slab held still, so by the reduced mass the stretch of a bond to one of its atoms is too low, by up to about half where that atom is much the lighter.", "search": "The learned potential PET-MAD relaxed 112 starts, which were made by docking it at random sites. It then tried 96 changes to the lowest. Another learned potential relaxed 144 more starts. DFT relaxed 5 of the proposed structures.", "known_errors": ["Against 9 binding energies of H, O and small molecules on Ru, Rh and Ir, derived from measurements, the mean absolute error was 0.33 eV (29% of the mean size) in rev-vdW-DF2, 0.49 (43%) in r²SCAN+rVV10, 0.33 (29%) in optB88-vdW and 0.29 (25%) in RPBE. In rev-vdW-DF2, all of them were too strong. RPBE's error is mostly that of NH₃ and two alkanes, which it binds too weakly or not at all. In rev-vdW-DF2, 7 differences between them of over 0.2 eV (0.61 on average) were 25% off, and 100% had the right sign. So rev-vdW-DF2 missed our pass mark (0.2 eV and 25%, with differences under 50% off and 85% right in sign). Trends between faces are barely tested. No measured case had a halogen, a precursor or a large ligand, or was on Mo or a compound.", "No measured case had B, Si, P, a bare cluster or a C–C scission, and the error in an energy of formation grows with each atom.", "A random 75 early fragments were searched again, about three times as hard and from another seed. In rev-vdW-DF2 that found a state over 0.1 eV lower (3% of a mean formation energy) in 6 of them, by at most 0.8 eV. The larger ones among them had had about 50 to 65 starts on PET-MAD, where later ones have 112."], "first_starts_that_became_something_else_on_PET-MAD": {"ring-C6*": 1}, "formation_energy_eV": {"reaction": "6 CH4(g) → chain-C6* + 12 H2(g)", "rev-vdW-DF2": 10.07, "r²SCAN+rVV10": 10.85, "optB88-vdW": 10.23, "RPBE": 12.0, "range": "1.93 eV, 18% of their mean size (0.78 eV without RPBE)", "signs": "agree"}, "formation_energy_per_atom_eV": {"rev-vdW-DF2": 1.68, "r²SCAN+rVV10": 1.81, "optB88-vdW": 1.7, "RPBE": 2.0}, "in_rev-vdW-DF2": {"bonded": "C to 3 Rh (×2); C to 2 Rh (×2); C to 1 Rh (×2)", "bonds_to_the_slab_Å": {"C1–Rh(s)": [1.95, 2.1, 2.11], "C2–Rh(s)": [2.24, 2.29], "C3–Rh(s)": [2.21], "C4–Rh(s)": [2.21], "C5–Rh(s)": [2.23, 2.25], "C6–Rh(s)": [1.95, 2.13, 2.15]}, "own_bonds_Å": {"C1–C2": 1.35, "C2–C3": 1.35, "C3–C4": 1.29, "C4–C5": 1.35, "C5–C6": 1.34}, "bader_charge_e": -0.96, "bader_charges_e": {"C1": -0.21, "C2": -0.2, "C3": -0.06, "C4": -0.07, "C5": -0.21, "C6": -0.21}, "work_function_eV": {"clean": 5.43, "with_it": 5.17}, "d_band_centre_of_the_bonded_atoms_when_clean_eV": -1.77, "largest_move_of_a_slab_atom_Å": 0.16, "wavenumbers_cm-1": "100 169 207 259 270 275 282 290 300 308 324 418 440 717 1079 1505 1697 1841", "poses_and_their_eV_above_it_on_the_structures_mesh": [["C to 3 Rh (×2); C to 2 Rh (×2); C to 1 Rh (×2)", 0.0], ["C to 3 Rh (×2); C to 1 Rh (×2)", 0.13], ["C to 3 Rh (×2); C to 2 Rh (×2); C to 1 Rh (×2)", 0.15], ["C to 3 Rh (×2); C to 1 Rh (×2); C to 2 Rh (×2)", 0.19]], "structure_Å": "C1 0.00 0.00 1.38; C2 0.03 -1.28 1.80; C3 0.01 -2.57 2.16; C4 -0.01 -3.86 2.15; C5 -0.02 -5.17 1.80; C6 -0.02 -6.45 1.41; Rh(s) -1.39 -0.86 0.06; Rh(s) 1.40 -0.87 0.07; Rh(s) 0.00 1.52 0.15; Rh(s) 0.00 -3.19 0.04; Rh(s) -1.39 -5.50 0.08; Rh(s) 1.38 -5.51 0.07; Rh(s) 0.00 -7.93 0.14"}, "run_times": ["a search for a fragment's poses with the learned potential PET-MAD (70 atoms): 362 s on 16 vCPUs (AMD EPYC).", "relaxations with a learned potential, and not DFT (70 atoms): 11 s on one shared H100.", "rev-vdW-DF2 relaxation of a slab, 6 runs (64 to 70 atoms): 27 to 242 s each on 16 vCPUs (AMD EPYC, Intel Xeon).", "rev-vdW-DF2 single point on a slab, with a search for lower electronic states, 3 runs (64 to 70 atoms): 21 to 254 s each on 16 vCPUs (AMD EPYC).", "r²SCAN+rVV10 single point on a slab, with a search for lower electronic states, 2 runs (64 to 70 atoms): 103 to 206 s each on 16 vCPUs (AMD EPYC).", "optB88-vdW single point on a slab, with a search for lower electronic states, 2 runs (64 to 70 atoms): 43 to 78 s each on 16 vCPUs (AMD EPYC).", "RPBE single point on a slab, with a search for lower electronic states, 2 runs (64 to 70 atoms): 26 to 125 s each on 16 vCPUs (AMD EPYC, Intel Xeon).", "rev-vdW-DF2 force constants of an adsorbate by finite differences in the DFT code (70 atoms): 1,527 s on 16 vCPUs (Intel Xeon)."]}